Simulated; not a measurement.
{"formula": "La4CuZnRh2O12", "space_group": "P-1", "property": "magnetocrystalline anisotropy and orbital moments", "method": {"name": "r²SCAN with spin–orbit coupling, by second variation with a local stand-in for r²SCAN's exchange–correlation kernel in the spins' response", "program": "dft", "known_error": "On insulators with first-row d³ or high-spin d⁵ ions in our tests, it missed the measured anisotropy by up to 0.35 meV per magnetic atom."}, "notes": ["The finest k-mesh has 1,440 points, with 140 empty bands and a smearing of 0.1 eV.", "An element's sites are numbered as they come in the structure.", "The remaining notes are on the crystal's structure and ground state.", "r²SCAN+U can choose the wrong magnetic order, or give one to a crystal that really has none.", "Where Cu is beyond divalent, the gap and the moments can be false: r²SCAN with a U gave both to LaCuO₃, whose films are paramagnetic metals (Wang et al., arXiv:2504.07369, 2025)."], "caution": "Some of these results are doubtful; see the notes after them.", "values": {"anisotropy_constant_MJ_per_m3": null}, "structure": {"cell": {"a": 5.59, "b": 5.702, "c": 7.811, "alpha": 90.2, "beta": 90.21, "gamma": 90.89}, "sites": [["La", "2i", 0.0105, 0.551, 0.7535], ["La", "2i", 0.4903, 0.0511, 0.7521], ["Cu", "1a", 0, 0, 0], ["Zn", "1h", 0.5, 0.5, 0.5], ["Rh", "1b", 0, 0, 0.5], ["Rh", "1e", 0.5, 0.5, 0], ["O", "2i", 0.0889, 0.023, 0.2461], ["O", "2i", 0.2007, 0.2849, 0.5462], ["O", "2i", 0.2005, 0.2965, 0.9549], ["O", "2i", 0.2839, 0.7991, 0.5436], ["O", "2i", 0.3136, 0.7817, 0.9532], ["O", "2i", 0.4149, 0.5217, 0.2476]], "relaxed_in": "r²SCAN+U (U = 3 eV on Cu)", "starting_structure": "a calculated one from the Materials Project"}, "ground_state": {"method": "r²SCAN+U", "program": "dft", "energy_above_hull_meV_per_atom": 4, "magnetic_order": "ferromagnetic"}, "notes_on_the_results": {"notes": ["None of the figures below is given as a value, since r²SCAN loses the gap that the crystal has in its ground state.", "Spin–orbit coupling is added to the collinear state by second variation. In r²SCAN the spin moments within atomic spheres are Cu 0.69, Rh1 0.51, Rh2 0.49, O1 0.09, O2 0.08, O3 0.09, O4 0.07, O5 0.13, O6 0.04 μB. This calculation leaves out the U, so its moments and gap differ from the ground state's. The net spin moment gives μ₀M = 0.14 T. The magnetic atoms are taken to be those of Cu, Rh1 and Rh2.", "The easiest direction comes out as [1 0.22 −0.38]. Spins along [0.65 0.46 1] cost 0.149 meV per magnetic atom more, and along [−0.31 1 −0.13], the hardest, 0.360. The barrier between the first two is K = 0.288 MJ/m³, to within about 0.005 from the k-points and their smearing.", "Orbital moments within atomic spheres, in second variation, with the spins along [1 0.22 −0.38] and then along [0.65 0.46 1], and positive where parallel to the atom's spin: Cu 0.052 and 0.036; Rh1 0.075 and 0.043; Rh2 0.021 and 0.082; O2 0.008 and 0.009; O4 0.006 and 0.005; O5 0.002 and 0.004; O6 0.004 and 0.006 μB.", "The remaining notes are on the crystal's structure and ground state.", "The crystal has moments on Rh, which has no U, and in our tests on such compounds so narrow a gap in r²SCAN+U was typically a seventh of HSE06's.", "The ground state leaves out spin–orbit coupling, which is strong on Rh, and can change or remove the moments, and with them the order and any gap."]}, "run_times": {"this_property": ["r²SCAN single point with force-theorem magnetic anisotropy, 2 runs (20 atoms, 180 k-points, spin-polarised): 2.1 min and 7.6 min (1,440-point k-mesh for the non-self-consistent bands) on 16 vCPUs (AMD EPYC).", "pymatgen, Ewald sums of magnetic dipoles: 1 s on 4 vCPUs (AMD EPYC).", "Together these used 2.6 vCPU-hours."]}}